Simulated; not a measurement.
{"formula": "CsMnPO4", "space_group": "Pna2_1", "property": "relaxed structure and formation energy", "method": {"name": "r²SCAN+U (U = 1.7 eV on Mn)", "program": "dft", "known_error": "On oxides and halides with a U in our tests, it missed measured formation enthalpies by 0.03 eV per atom and volumes by 1% on average. Its competing phases and elements may have used any of our builds. Put on one zero, their energies agreed within 0.13 meV per atom in nine of ten, but about one magnetic run in fifty ended in another state."}, "notes": ["A learned potential took the relaxation's first steps, and DFT finished it. No distortion of lower symmetry was looked for, except any that an order of spins or orbitals brings, so the crystal may be unstable against one.", "The hull is built from a list of measured and predicted phases of these elements, in the same method. Most of those were relaxed by a learned potential and then loosely by DFT, which in a few left the potential's cell as it was.", "The energies of the metals with a U, and of O₂, F₂ and Cl₂, each have a shift that is fitted to measured formation enthalpies.", "A label such as O1 counts that element's sites, in the structure's order.", "The formation energy is relative to bcc Cs, Mn's fitted energy, black P (measured enthalpies usually start from red P or else from white P, which lies higher) and O₂'s fitted energy.", "In our tests on oxides of divalent Mn or Ni, the gap in r²SCAN with a U was mostly too narrow, by up to 1.8 eV.", "r²SCAN+U can choose the wrong magnetic order, or give one to a crystal that really has none."], "structure": {"cell": {"a": 9.297, "b": 9.593, "c": 5.57}, "sites": [["Cs", "4a", 0.0044, 0.2154, 0], ["Mn", "4a", 0.18, 0.5808, 0.0115], ["P", "4a", 0.2007, 0.4141, 0.511], ["O", "4a", 0.036, 0.4082, 0.5053], ["O", "4a", 0.2404, 0.7752, 0.1082], ["O", "4a", 0.2514, 0.5331, 0.6778], ["O", "4a", 0.241, 0.9413, 0.7553]], "relaxed_in": "r²SCAN+U (U = 1.7 eV on Mn)", "before_relaxation": {"source": "a guess, made by putting other elements into another crystal's structure, and relaxing or resizing it with learned potentials", "space_group": "Pna2_1", "cell": {"a": 9.447, "b": 9.594, "c": 5.566}, "sites": [["Cs", "4a", 0.0022, 0.2102, 0], ["Mn", "4a", 0.1766, 0.5846, 0.0016], ["P", "4a", 0.1976, 0.4144, 0.5051], ["O", "4a", 0.0357, 0.4006, 0.5061], ["O", "4a", 0.2369, 0.7778, 0.0961], ["O", "4a", 0.2449, 0.534, 0.6717], ["O", "4a", 0.249, 0.9473, 0.7487]]}}, "values": {"formation_energy_eV_per_atom": -2.492, "energy_above_hull_meV_per_atom": 0, "band_gap_eV": 4.02, "gap_is_direct": true, "least_direct_gap_eV": 4.02, "density_g_per_cm3": 3.78, "volume_Å3_per_atom": 17.74, "magnetic_order": "antiferromagnetic", "kind_of_order_is_decided_in_this_method": true, "net_moment_μB_per_formula_unit": 0.0, "dimensions_of_bonding": 3, "is_polar": true, "nearest_neighbours_Å": {"P–O": 1.53, "Mn–O": 2.01, "Cs–O": 3.03}, "neighbours": {"Cs": "11 O at 3.03 to 3.80 Å and 3 Mn (1 at 3.76, 1 at 3.86 and 1 at 3.87 Å) [2 more O at 4.08 to 4.18 Å]", "Mn": "4 O at 2.01 to 2.04 Å [MnO₄ tetrahedron, angles 104 to 114°]", "P": "4 O (1 at 1.53, 1 at 1.54 and 2 at 1.55 Å)", "O1": "1 P at 1.53 Å, 1 Mn at 2.01 Å (P–O–Mn 174°) and 3 Cs (1 at 3.33, 1 at 3.38 and 1 at 3.63 Å)", "O2": "1 P at 1.54 Å, 1 Mn at 2.02 Å (P–O–Mn 144°) and 2 Cs at 3.15 and 3.27 Å", "O3 and O4": "1 P at 1.55 Å, 1 Mn at 2.03 to 2.04 Å (P–O–Mn 127 to 128°) and 3 Cs (1 at 3.03 to 3.08 and 2 at 3.51 to 3.80 Å)"}, "shortest_distances_of_other_pairs_Å": {"Cs–P": 3.79}, "lowest_mixture_of_other_formulas": [{"formula": "Cs2MnP2O7", "space_group": "Pnma", "share_of_atoms": 0.857, "formation_energy_eV_per_atom": -2.534, "structure_is_by_analogy": true}, {"formula": "MnO", "space_group": "Fm-3m", "share_of_atoms": 0.143, "formation_energy_eV_per_atom": -1.97, "structure_is_from": "the Materials Project"}], "energy_above_that_mixture_meV_per_atom": -38}, "notes_on_the_results": {"notes": ["Through its 4 O, Mn shares corners with 4 P. Through its 4 O, P shares corners with 4 Mn. That count leaves out Cs.", "Another structure of this formula, one from Alexandria in space group P2_1/m, lies 50 meV per atom above the crystal.", "The relaxed crystal is itself among the listed phases, one built by analogy with a form of CsZnPO₄.", "Occupations of the d shells' natural orbitals, out of 1 for each spin, with U = 1.7 eV on Mn: Mn, majority 1.00 × 2, 0.99 × 3 and minority 0.07 × 3, 0.04, 0.03.", "The band gap is direct, at Γ."]}, "run_times": {"relaxation_and_ground_state": ["The learned potential PET-OMat, first guess at the structure, which DFT may not use (28 atoms): 9 s on 4 vCPUs (Intel Xeon).", "r²SCAN+U single point, 8 runs (28 atoms, spin-polarised): from 36 s (12 k-points, light settings) to 65 s (24 k-points) on 4 vCPUs (Intel Xeon), summing to 5.6 min.", "r²SCAN+U single point, 11 runs (spin-polarised): from 10 s (56 atoms, 8 k-points, light settings) to 64 s (28 atoms, 90 k-points) on 16 vCPUs, summing to 4.2 min.", "r²SCAN+U relaxation (28 atoms, 24 k-points, spin-polarised, 6 steps): 32 s on 16 vCPUs (Intel Xeon).", "r²SCAN+U single point with band energies, 2 runs (28 atoms, 90 k-points, spin-polarised): 61 s (bands at 5 k-points) and 2.2 min (bands at 74 k-points) on 16 vCPUs (Intel Xeon).", "Together these used 2.5 vCPU-hours."]}}